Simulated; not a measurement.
{"formula": "MnS2", "space_group": "P6_3mc", "property": "relaxed structure and formation energy", "method": {"name": "r²SCAN+rVV10", "program": "dft", "known_error": "On layered crystals in our tests, it missed measured formation enthalpies by 0.08 eV per atom and volumes by 1.9% on average. Its competing phases and elements may have used any of our builds. Put on one zero, their energies agreed within 0.13 meV per atom in nine of ten, but about one magnetic run in fifty ended in another state."}, "notes": ["A learned potential took the relaxation's first steps, and DFT finished it. No distortion of lower symmetry was looked for, except any that an order of spins or orbitals brings, so the crystal may be unstable against one.", "The hull is built from a list of measured and predicted phases of these elements, in the same method. Most of those were relaxed by a learned potential and then loosely by DFT, which in a few left the potential's cell as it was.", "In our tests the cohesive energies of 22 transition metals missed by 0.4 eV per atom on average, and a compound carries its elements' errors in proportion.", "A label such as S1 counts that element's sites, in the structure's order.", "Its gap is called direct or indirect in the zone of the magnetic cell, which is 4 times as large as the crystal's primitive cell and folds its bands.", "Without a U, the gap in r²SCAN+rVV10 of a compound with moments on an open d shell can be several times too narrow.", "r²SCAN+rVV10 can choose the wrong magnetic order, or give one to a crystal that really has none."], "caution": "Some of these results are doubtful; see the notes after them.", "values": {"formation_energy_eV_per_atom": -0.8, "energy_above_hull_meV_per_atom": 0, "cohesive_energy_eV_per_atom": 4.01, "band_gap_eV": 0.48, "gap_is_direct": false, "least_direct_gap_eV": 0.55, "density_g_per_cm3": 3.6, "volume_Å3_per_atom": 18.29, "magnetic_order": "antiferromagnetic", "kind_of_order_is_decided_in_this_method": false, "net_moment_μB_per_formula_unit": 0.0, "dimensions_of_bonding": 2, "is_polar": true, "nearest_neighbours_Å": {"Mn–S": 2.33}, "neighbours": {"Mn": "6 S (3 at 2.33 and 3 at 2.34 Å) [MnS₆ octahedron]", "S1": "3 Mn at 2.34 Å", "S2": "3 Mn at 2.33 Å"}, "shortest_distances_of_other_pairs_Å": {"Mn–Mn": 3.33}, "lowest_mixture_of_other_formulas": [{"formula": "Mn3S4", "space_group": "P-1", "share_of_atoms": 0.778, "formation_energy_eV_per_atom": -0.967, "structure_is_by_analogy": true}, {"formula": "S", "share_of_atoms": 0.222}], "energy_above_that_mixture_meV_per_atom": -48}, "measured": ["Measured on MnS2 (Pa-3): band gap 2.0 eV (approximate value quoted from Zhou et al.).", "Measured on MnS2 (hauerite, Pa-3): density 3.46 g/cm³ (specific gravity).", "Measured on MnS2 (hauerite, Pa-3): density 3.46 g/cm³ (from specific gravity).", "Measured on MnS2 (Pa-3): density 3.46 g/cm³.", "Measured on MnS2 (hauerite, Pa-3): formation enthalpy -223.8 kJ/mol, or -0.7732 eV/atom (298 K).", "Measured on MnS2 (Pa-3): formation enthalpy -210 kJ/mol (298 K, thermochemical tables).", "Measured on MnS2 (Pa-3): formation enthalpy -223.9 kJ/mol (298 K).", "Measured on MnS2 (Pa-3): volume 18.76 Å³/atom (diffraction)."], "structure": {"cell": {"a": 3.333, "c": 11.402}, "sites": [["Mn", "2b", "1/3", "2/3", 0], ["S", "2a", 0, 0, 0.116], ["S", "2b", "1/3", "2/3", 0.3843]], "relaxed_in": "r²SCAN+rVV10", "before_relaxation": {"source": "a calculated one from the Open Quantum Materials Database", "space_group": "P6_3mc", "cell": {"a": 3.334, "c": 11.901}, "sites": [["Mn", "2b", "1/3", "2/3", 0], ["S", "2a", 0, 0, 0.111], ["S", "2b", "1/3", "2/3", 0.3897]]}}, "notes_on_the_results": {"notes": ["The lowest orders lie so close that the rougher and the final runs rank them differently, so the kind of order isn't decided.", "Through its 6 S, Mn shares edges with 6 Mn.", "The strongest bonds, judged by their lengths, form layers, and the shortest contact between those is S–S at 3.61 Å.", "The formation energy is relative to antiferromagnetic δ-Mn (lower in r²SCAN+rVV10 than its usual form) and orthorhombic S₈.", "Another structure of this formula, one built by analogy with a form of VS₂, in space group P-3m1, is level with the crystal, and has nearly the same volume.", "A non-collinear magnetic order, of which none was calculated, is likely to be lower.", "In its magnetic order, a distortion strains the crystal by up to 0.4% and shifts atoms by up to 0.03 Å, which is averaged out in the structure that is given."]}, "run_times": {"relaxation_and_ground_state": ["The learned potential PET-OMat, first guess at the structure, which DFT may not use (6 atoms): 12 s on 4 vCPUs (AMD EPYC).", "r²SCAN+rVV10 single point, 8 runs (spin-polarised): from 7 s (6 atoms, 98 k-points) to 22 s (6 atoms, 576 k-points) on 4 vCPUs (Intel Xeon), summing to 1.9 min.", "r²SCAN+rVV10 single point, 7 runs (spin-polarised, light settings): from 8 s (24 atoms, 64 k-points) to 16 s (24 atoms, 48 k-points) on 16 vCPUs, summing to 86 s.", "r²SCAN+rVV10 relaxation, 6 runs (spin-polarised): from 7 s (6 atoms, 576 k-points, 5 steps) to 54 s (24 atoms, 144 k-points, 3 steps) on 16 vCPUs, summing to 2.0 min.", "r²SCAN+rVV10 relaxation (6 atoms, 243 k-points, spin-polarised, 2 steps): 14 s on 4 vCPUs (Intel Xeon).", "r²SCAN+rVV10 single point with band energies, 2 runs (24 atoms, 144 k-points, spin-polarised): 48 s (bands at 10 k-points) and 90 s (bands at 61 k-points) on 16 vCPUs (Intel Xeon).", "Together these used 1.7 vCPU-hours."]}}